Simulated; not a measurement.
{"formula": "CsAcHgSe3", "space_group": "Cmcm", "property": "electric field gradients and quadrupole couplings", "method": {"name": "r²SCAN+rVV10", "program": "dft", "known_error": "These runs use's own PAW data, which differ from the ground state's."}, "notes": ["The gradients are for atoms at rest. Vzz is the tensor's principal value of largest size. A coupling is the size of eQVzz/h, for the isotope's tabulated quadrupole moment Q (Stone, IAEA, INDC(NDS)-0833, 2021). A site's number counts its element's sites in the structure's order.", "Spin–orbit coupling is left out, which can move the gradients at and beside Hg. In our tests it moved some heavy elements' by next to nothing, and Bi's in Bi₂Se₃ by over half.", "We haven't compared a gradient at Hg and Ac with measurement, so the known error doesn't cover it.", "The remaining notes are on the crystal's structure and ground state.", "The gap in r²SCAN+rVV10 is typically 20 to 30% too narrow, by our tests.", "With spin–orbit coupling a gap in r²SCAN+rVV10 is usually too narrow, so it needn't be nearer the real one than the gap without."], "caution": "Some of these results are doubtful; see the notes after them.", "structure": {"cell": {"a": 4.535, "b": 15.57, "c": 11.778}, "sites": [["Cs", "4c", 0, 0.2585, 0.25], ["Hg", "4c", 0, 0.5473, 0.25], ["Ac", "4a", 0, 0, 0], ["Se", "4c", 0, 0.939, 0.25], ["Se", "8f", 0, 0.3692, 0.5572]], "relaxed_in": "r²SCAN+rVV10", "starting_structure": "a guess, made by putting other elements into another crystal's structure, and relaxing or resizing it with learned potentials"}, "values": {"sites": {"Cs": {"Vzz_1e21_V_per_m2": 1.4, "asymmetry": 0.24, "isotope": "133Cs", "quadrupole_coupling_size_MHz": 0.116, "highest_NQR_line_MHz": 0.025}, "Hg": {"Vzz_1e21_V_per_m2": -22.9, "asymmetry": 0.18, "Vzz_axis": "along c", "isotope": "201Hg", "quadrupole_coupling_size_MHz": 214, "highest_NQR_line_MHz": 108}, "Ac": {"Vzz_1e21_V_per_m2": -6.99, "asymmetry": 0.55}, "Se1": {"Vzz_1e21_V_per_m2": -17.1, "asymmetry": 0.95}, "Se2": {"Vzz_1e21_V_per_m2": 29.4, "asymmetry": 0.02}}}, "ground_state": {"method": "r²SCAN+rVV10", "program": "dft", "energy_above_hull_meV_per_atom": 0, "magnetic_order": "none"}, "notes_on_the_results": {"notes": ["Where the asymmetry is near 1, Vzz's sign and axis say little."]}, "run_times": {"this_property": ["r²SCAN+rVV10 single point with electric field gradients (12 atoms, 120 k-points): 22 s on 4 vCPUs (Intel Xeon)."]}}